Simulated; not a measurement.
{"formula": "NaSn2IBr4", "space_group": "C2/m", "property": "effective masses", "method": {"name": "r²SCAN+rVV10 without spin–orbit coupling or phonons, as the bare bands' conductivity masses, averaged over each edge's carriers at 300 K", "program": "The DFT code and BoltzTraP2 26.3.1", "known_error": "In our tests against HSE06 with spin–orbit coupling, r²SCAN's mean masses were 8% off for the electrons of 12 semiconductors and 13% off for the holes of nine, which were mostly too light."}, "notes": ["A carrier's mass is the harmonic mean over directions.", "The distance to the next band is the least at one k-point, among the states within 0.1 eV of the edge.", "Spin–orbit coupling on its heavy atoms can change the masses markedly.", "Coordinates of k are in the reciprocal axes of the conventional cell.", "The remaining notes are on the crystal's structure and ground state.", "The gap of a halide in r²SCAN+rVV10 is typically 25 to 35% too narrow, by our tests.", "With spin–orbit coupling a gap in r²SCAN+rVV10 is usually too narrow, so it needn't be nearer the real one than the gap without."], "values": {"electron_mass_mₑ": 0.55, "electron_masses_by_direction_mₑ": {"along b": 0.35, "at 12° from the normal to the ab plane": 0.5, "at 12° from a": 1.6}, "electron_density_of_states_mass_mₑ": 0.89, "effective_density_of_conduction_states_at_300_K_per_cm3": 2.1e+19, "conduction_bottom_at": "zone-boundary point k = (0, 0, 0.5)", "distance_to_the_next_conduction_band_eV": 0.32, "hole_mass_mₑ": 0.82, "hole_masses_by_direction_mₑ": {"at 17° from [101]": 0.5, "along b": 1.2, "at 6° from [10−1]": 1.3}, "hole_density_of_states_mass_mₑ": 0.88, "effective_density_of_valence_states_at_300_K_per_cm3": 2.1e+19, "valence_top_at": "zone-boundary point k = (0, 0, 0.5)", "distance_to_the_next_valence_band_eV": 0.31}, "structure": {"cell": {"a": 13.633, "b": 4.193, "c": 9.287, "beta": 114.07}, "sites": [["Na", "2a", 0, 0, 0], ["Sn", "4i", 0.1911, 0, 0.7293], ["I", "2d", 0, 0.5, 0.5], ["Br", "4i", 0.1753, 0, 0.3144], ["Br", "4i", 0.3701, 0, 0.0533]], "relaxed_in": "r²SCAN+rVV10", "starting_structure": "a calculated one from the Alexandria database"}, "ground_state": {"method": "r²SCAN+rVV10", "program": "dft", "energy_above_hull_meV_per_atom": 30, "magnetic_order": "none"}, "run_times": {"this_property": ["r²SCAN+rVV10 single point with band energies, 5 runs (8 atoms, 48 k-points): from 5 s (bands at 279 k-points) to 16 s (bands at 320 k-points) on 16 vCPUs, summing to 40 s.", "r²SCAN+rVV10 single point with band energies (8 atoms, 48 k-points, bands at 26 k-points): 11 s on 4 vCPUs (Intel Xeon).", "BoltzTraP2, band interpolation and Boltzmann transport (8 atoms, 4 bands, 607 irreducible k-points): 27 s on 4 vCPUs (Intel Xeon).", "Together these used 13 vCPU-minutes."]}}